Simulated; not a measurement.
{"formula": "SrCaGaSi", "space_group": "Amm2", "property": "optical response and colour of a metal", "method": {"name": "r²SCAN", "program": "dft", "known_error": "In our tests on 21 metals, its reflectance near 633 nm missed the measured one by 4 percentage points in the median, but by 19 to 28 in copper, TiN and AuAl₂, and in an earlier test by 38 in VN."}, "notes": ["The spectrum is that of independent particles, without local fields or spin–orbit coupling. The free electrons' damping isn't calculated, but taken as 0.1 eV. The transitions between bands are smeared by 0.1 eV, and their lifetimes, which would smooth peaks and dips, are left out.", "A reflectance is a flat surface's at normal incidence, and the colour is that of its mirror reflection in daylight. They and ε are means over polarisations. The film is free-standing and has that mean ε, and the sunlight is AM1.5G. The sphere is far smaller than the wavelength, and a value for a range is a mean over photon energy. The dip is the lowest clear local minimum from 390 to 750 nm, and its place is only rough.", "The lowest plasmon is taken as the first energy at which ε₁ rises through zero with an ε₂ under 2, or under 5 if that zero is sharp. The strongest peak of energy loss can lie far higher. Over 8 eV ε₁ often grazes zero, so the plasmon can be many eV wide, and another zero could have counted. Its energy hasn't been tested against measurement."], "values": {"unscreened_plasma_energy_of_free_electrons_eV": 2.39, "least_unscreened_plasma_energy_over_polarisations_eV": 1.09, "polarisation_of_plasmon_and_onset": "along b", "lowest_plasmon_eV": 12.15, "interband_onset_eV": null, "reflectance_percent": {"450 nm": 44, "550 nm": 46, "633 nm": 47, "650 nm": 46}, "permittivity_at_633_nm": {"ε1": 7.9, "ε2": 18}, "dip_in_reflectance": {"wavelength_nm": 510, "reflectance_percent": 38}, "interband_ε2": {"0.5 eV": 2.4, "0.75 eV": 4.4, "1 eV": 9.6, "1.25 eV": 8.7, "1.5 eV": 13, "2 eV": 17, "3 eV": 12, "5 eV": 6.0}, "colour_CIELAB": {"L*": 73, "a*": 5, "b*": 2, "C*": 5}, "sunlight_absorbed_by_an_opaque_piece_percent": 57, "daylight_through_a_10_nm_film_percent": 30, "width_of_hyperbolic_range_eV": 0.4, "absorption_of_a_small_sphere_in_water_um2_per_um3": {"400 to 700 nm": 15, "700 to 1350 nm": 5.5}, "mean_interband_ε2_from_800_to_2500_nm": 7.9}, "structure": {"cell": {"a": 4.154, "b": 4.571, "c": 11.503}, "sites": [["Sr", "2a", 0, 0, 0], ["Ca", "2b", 0.5, 0, 0.2784], ["Ga", "2a", 0, 0, 0.7103], ["Si", "2b", 0.5, 0, 0.5821]], "relaxed_in": "r²SCAN", "starting_structure": "a calculated one from the Alexandria database"}, "ground_state": {"method": "r²SCAN", "program": "dft", "energy_above_hull_meV_per_atom": 24, "magnetic_order": "none"}, "notes_on_the_results": {"notes": ["The free electrons' plasma energy is 2.39 eV (1.8 along a, 3.6 along b and 1.1 along c). The plasmon is given for light polarised along b, where the crystal conducts best. That polarisation's ε₁ first rises through zero at 1.30 eV, but with an ε₂ of 4.7 that is too damped to count as a plasmon. With such a loss a zero counts only if its width is under a fifth of its energy, and this one's width is 0.48 eV. The lowest zero that is sharp, or has little loss, is the plasmon at 12.15 eV.", "Up to 8 eV, the mean ε₂ of the transitions between bands has a local peak of 18 at 2.0 eV. For light polarised along b, the ε₂ of the transitions between bands is already over 1 at 0.3 eV, the lowest energy that is looked at, so no onset is given. A clear window, in which it stays under 1 just above the plasmon, is looked for only where the plasmon lies under 5 eV.", "At 633 nm, by axis, ε is 2.3 + 26i along a, 4.9 + 12i along b and 17 + 15i along c. Depending on the polarisation, it reflects 57% along a, 39% along b and 46% along c, a contrast of 17 points by the unrounded values.", "Between 0.5 and 5 eV, a small sphere of it in water absorbs with its most prominent peak at 2.35 eV, where its cross-section for each volume is 18 μm² per μm³ and ε is 2.0 + 6.3i for the polarisation that absorbs most. By 5 eV that cross-section has risen further, to 75. The sphere's plasmon needs ε₁ near −3.5 and a small ε₂.", "From 0.31 eV to 0.71 eV the crystal is hyperbolic: ε₁ is negative for one polarisation and positive for another, and in both larger in size than ε₂. The loss matters least at 0.48 eV, where ε is 11 + 3.8i along a, −38 + 14i along b and 11 + 4.6i along c. Its lower end is set by the positive ε₁, and just beyond it ε is 6.1 + 6.5i along c. Its upper end is set by the negative ε₁, and just beyond it ε is −8.3 + 8.5i along b."]}, "run_times": {"this_property": ["r²SCAN single point with independent-particle optics (4 atoms, 576 k-points, 288-point k-mesh for the optics, 60 bands, k·p interpolation between the k-points): 45 s on 4 vCPUs (AMD EPYC)."]}}